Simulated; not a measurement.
{"formula": "Al2S3", "space_group": "R-3c", "property": "surface energy and band edges", "of": {"face": "(1 0 -1 1)", "termination": "S, with Al at 0.47 Å, S at 0.96 Å and Al at 1.45 Å beneath it as cut"}, "method": {"name": "r²SCAN on a slab, with HSE06 for the band edges that are marked so", "program": "dft", "known_error": "In our tests on ten faces, ionisation energies were on average 0.4 eV off in HSE06 and 0.8 in r²SCAN, and up to 1.1 and 1.7 too low (MgO), and seven faces' affinities 0.3 and 0.4 eV off on average, and up to 0.9 and 1.2; the surface energy is untested."}, "notes": ["The band edges are the crystal's own, and leave out the face's states in the gap.", "The cut breaks 17.3 Al–S (2.38 to 2.46 Å) bonds per nm², for the two new faces together.", "The slab is bare and stoichiometric. A learned potential (PET-OMat) chose its cut and starting positions, from which r²SCAN relaxed it, with its middle held. A reconstruction may have been missed.", "The remaining notes are on the crystal's structure and ground state.", "A real form can lie above another if it is made at high pressure or temperature. DFT can also misrank two forms, as r²SCAN puts rutile above anatase, and hcp Co above bcc.", "The gap in r²SCAN is typically 20 to 30% too narrow, by our tests."], "caution": "The crystal's structure or ground state is in some doubt; see the notes after the results.", "values": {"surface_energy_J_per_m2": 0.65, "ionisation_energy_eV": 7.24, "electron_affinity_eV": 4.36, "ionisation_energy_hse06_eV": 7.59, "electron_affinity_hse06_eV": 4.22, "gap_at_face_eV": 2.32, "filled_surface_states_above_valence_top_eV": 0.56, "tensile_surface_stress_averaged_over_directions_N_per_m": 1.3, "outer_atoms_move_out_from_slab_middle_A": {"S": 0.23}}, "structure": {"cell": {"a": 6.04, "c": 16.372}, "sites": [["Al", "12c", 0, 0, 0.1514], ["S", "18e", 0.3066, 0, 0.25]], "relaxed_in": "r²SCAN", "starting_structure": "a calculated one from the Materials Project", "slab": {"atoms": 50, "thickness_A": 24.9, "surface_cell": {"a": 6.04, "b": 6.48, "gamma": 117.8}}}, "ground_state": {"method": "r²SCAN", "program": "dft", "energy_above_hull_meV_per_atom": 38, "magnetic_order": "none"}, "notes_on_the_results": {"notes": ["The remaining notes are on the crystal's structure and ground state.", "The crystal lies 38 meV per atom above another structure of this formula, one from the Materials Project in space group I4_1/amd."]}, "run_times": {"this_property": ["The learned potential PET-OMat, first guess at the structure, which DFT may not use (10 atoms): 9 s on 4 vCPUs (Intel Xeon).", "The learned potential PET-OMat, screening and relaxations of candidate slabs, 3 runs (at most 128 atoms): from 51 s (1 face) to 6.3 min (13 faces) on 16 vCPUs (AMD EPYC), summing to 8.1 min.", "r²SCAN relaxation in a fixed cell (30 atoms, 9 k-points, cell with vacuum, 7 steps): 24 s on 4 vCPUs (Intel Xeon 6975P-C).", "r²SCAN relaxation in a fixed cell, 5 runs (9 k-points, cell with vacuum): from 6 s (30 atoms, 6 steps) to 25 s (50 atoms, 4 steps) on 16 vCPUs, summing to 60 s.", "r²SCAN single point, 8 runs: from 5 s (10 atoms, 80 k-points) to 40 s (30 atoms, 16 k-points, cell with vacuum) on 4 vCPUs, summing to 2.0 min.", "r²SCAN single point, 4 runs (16 k-points, cell with vacuum): from 6 s (40 atoms) to 32 s (50 atoms) on 16 vCPUs, summing to 65 s.", "r²SCAN single point with band energies, 3 runs (16 k-points, cell with vacuum): from 16 s (40 atoms, bands at 8 k-points) to 32 s (50 atoms, bands at 16 k-points) on 16 vCPUs, summing to 79 s.", "r²SCAN single point with band energies, 2 runs (10 atoms, bands at 1 k-point): 6 s (4×4×4 k-mesh) and 6 s (50 k-points) on 4 vCPUs (Intel Xeon).", "HSE06 single point with band energies (10 atoms, 4×4×4 k-mesh, bands at 5 k-points): 13 s on 16 vCPUs (AMD EPYC).", "HSE06 single point, 3 runs (30 atoms, 4 k-points, cell with vacuum): 14 to 15 s each on 16 vCPUs, summing to 43 s.", "Together these used 3.5 vCPU-hours.", "These runs were for 3 cuts of its faces together."]}}